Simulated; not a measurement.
{"series": "ZnO with 12 X on cation sites, in a cell of 48 formula units, as a film at -1% strain", "what_changes": "the element X", "about": "These values are gathered from the members' own records, and the series may have further members that aren't given here. A pair of members is compared in the methods that have both. The methods disagree on it if two put it in opposite orders, each by more than any stated margin, and it's otherwise too close to tell if one is within that margin. Signs are counted likewise. A percentage is null where the mean size is within the margin. Agreement between methods doesn't show that they're right.", "quantities": [{"quantity": "the wurtzite phase's gap, in eV", "methods_and_checks": ["DFT, from structures that the learned potential PET-MAD proposed. Each semilocal functional has its own relaxations, and any other method is a single point on those of r²SCAN+rVV10. A film is a bulk cell, strained from its own composition's stress-free wurtzite phase. The gap counts a defect's level. The nearest checks against measurements follow. The HSE06 gap, against AlScN, AlBN, AlYN and ZnMgO films: 12% off on 13 values (mark 10%); the changes are 39% off; 7 of 8 go the right way. This missed our marks."], "members": [{"member": "Be", "r²SCAN+rVV10": 2.09, "r²SCAN": 2.12, "PBEsol": 1.55, "LDA": 1.68, "HSE06": 3.42}, {"member": "Ca", "r²SCAN+rVV10": 1.9, "r²SCAN": 1.94, "PBEsol": 1.43, "LDA": 1.52, "HSE06": 3.19}, {"member": "Cd", "r²SCAN+rVV10": 0.74, "r²SCAN": 0.79, "PBEsol": 0.29, "LDA": 0.34, "HSE06": 1.99}], "agreement": {"margin": 0.03, "all methods": {"on_each_member's_sign": {"agree": 3, "disagree": 0}, "on_each_pair's_order": {"agree": 3, "disagree": 0}}, "r²SCAN against r²SCAN+rVV10": {"on_each_member's_sign": {"agree": 3, "disagree": 0}, "on_each_pair's_order": {"agree": 3, "disagree": 0}, "mean_difference": 0.04, "mean_absolute_difference_as_percent_of_the_mean_size": 2.5, "mean_absolute_difference_in_changes_between_members_as_percent_of_their_mean_size": 1.5}, "PBEsol against r²SCAN+rVV10": {"on_each_member's_sign": {"agree": 3, "disagree": 0}, "on_each_pair's_order": {"agree": 3, "disagree": 0}, "mean_difference": -0.487, "mean_absolute_difference_as_percent_of_the_mean_size": 30.9, "mean_absolute_difference_in_changes_between_members_as_percent_of_their_mean_size": 6.7}, "LDA against r²SCAN+rVV10": {"on_each_member's_sign": {"agree": 3, "disagree": 0}, "on_each_pair's_order": {"agree": 3, "disagree": 0}, "mean_difference": -0.397, "mean_absolute_difference_as_percent_of_the_mean_size": 25.2, "mean_absolute_difference_in_changes_between_members_as_percent_of_their_mean_size": 2.2}, "HSE06 against r²SCAN+rVV10": {"on_each_member's_sign": {"agree": 3, "disagree": 0}, "on_each_pair's_order": {"agree": 3, "disagree": 0}, "mean_difference": 1.29, "mean_absolute_difference_as_percent_of_the_mean_size": 81.8, "mean_absolute_difference_in_changes_between_members_as_percent_of_their_mean_size": 5.9}}}, {"quantity": "the barrier to uniform reversal by the layered hexagonal structure, in meV per formula unit", "methods_and_checks": ["DFT, from structures that the learned potential PET-MAD proposed. Each semilocal functional has its own relaxations, and any other method is a single point on those of r²SCAN+rVV10. A film is a bulk cell, strained from its own composition's stress-free wurtzite phase. A barrier is its top over the starting state, so it leaves out the larger climb from any lower structure on the way. Barriers have no measured values. The nearest checks against measurements follow, for r²SCAN+rVV10. The steepest slope of a uniform reversal's energy against its polarisation, in stress-free cells, against alloy films' coercive fields: 4.0 times as large on 9 values (mark 50%). This missed our marks. In clamped AlScN it's 6 times. Films switch by nuclei and moving walls. That slope's relative changes, against those of coercive fields: the changes are 39% off; 12 of 14 go the right way. This met our marks."], "members": [{"member": "Be", "r²SCAN+rVV10": 266.8, "r²SCAN": 250.2, "PBEsol": 257.2, "LDA": 288.6, "HSE06": 254.1}, {"member": "Ca", "note": "Its own record lists a doubt. In r²SCAN the band by the layered hexagonal structure settled on another way than in r²SCAN+rVV10, so its top (200.7 meV per formula unit) isn't counted as this route's barrier. In PBEsol the band by the layered hexagonal structure settled on another way than in r²SCAN+rVV10, so its top (202.4 meV per formula unit) isn't counted as this route's barrier.", "r²SCAN+rVV10": 169.7, "LDA": 197.8, "HSE06": 268.0}, {"member": "Cd", "r²SCAN+rVV10": 250.8, "r²SCAN": 269.8, "PBEsol": 269.9, "LDA": 283.4, "HSE06": 346.2}], "agreement": {"margin": 2.0, "all methods": {"on_each_member's_sign": {"agree": 3, "disagree": 0}, "on_each_pair's_order": {"agree": 1, "disagree": 2}}, "LDA against r²SCAN+rVV10": {"on_each_member's_sign": {"agree": 3, "disagree": 0}, "on_each_pair's_order": {"agree": 3, "disagree": 0}, "mean_difference": 27.5, "mean_absolute_difference_as_percent_of_the_mean_size": 12.0, "mean_absolute_difference_in_changes_between_members_as_percent_of_their_mean_size": 11.1}, "HSE06 against r²SCAN+rVV10": {"on_each_member's_sign": {"agree": 3, "disagree": 0}, "on_each_pair's_order": {"agree": 1, "disagree": 2}, "mean_difference": 60.3, "mean_absolute_difference_as_percent_of_the_mean_size": 30.0, "mean_absolute_difference_in_changes_between_members_as_percent_of_their_mean_size": 114.3}, "r²SCAN against r²SCAN+rVV10": {"on_each_member's_sign": {"agree": 2, "disagree": 0}, "on_each_pair's_order": {"agree": 0, "disagree": 1}, "mean_difference": 1.2, "mean_absolute_difference_as_percent_of_the_mean_size": 6.9, "mean_absolute_difference_in_changes_between_members_as_percent_of_their_mean_size": 222.5}, "PBEsol against r²SCAN+rVV10": {"on_each_member's_sign": {"agree": 2, "disagree": 0}, "on_each_pair's_order": {"agree": 0, "disagree": 1}, "mean_difference": 4.75, "mean_absolute_difference_as_percent_of_the_mean_size": 5.5, "mean_absolute_difference_in_changes_between_members_as_percent_of_their_mean_size": 179.4}}}, {"quantity": "the barrier on the lowest free path found, in meV per formula unit", "methods_and_checks": ["DFT, from structures that the learned potential PET-MAD proposed. Each semilocal functional has its own relaxations, and any other method is a single point on those of r²SCAN+rVV10. A film is a bulk cell, strained from its own composition's stress-free wurtzite phase. A barrier is its top over the starting state, so it leaves out the larger climb from any lower structure on the way. On a free path the rows of atoms needn't reverse in step, so its barrier depends on the cell's size. The main method is r²SCAN+rVV10. The other methods have only the saddle that is highest in the main one. Barriers have no measured values. The nearest checks against measurements follow, for r²SCAN+rVV10. The steepest slope of a uniform reversal's energy against its polarisation, in stress-free cells, against alloy films' coercive fields: 4.0 times as large on 9 values (mark 50%). This missed our marks. In clamped AlScN it's 6 times. Films switch by nuclei and moving walls. That slope's relative changes, against those of coercive fields: the changes are 39% off; 12 of 14 go the right way. This met our marks."], "members": [{"member": "Be", "note": "Its own record lists a doubt. On the free path HSE06 has only a point at the r²SCAN+rVV10 top, and is much lower there. Its own top may lie elsewhere on that path and be higher.", "r²SCAN+rVV10": 55.1, "r²SCAN": 46.4, "PBEsol": 47.6, "LDA": 58.0, "HSE06": 33.0}, {"member": "Ca", "r²SCAN+rVV10": 48.2, "r²SCAN": 42.7, "PBEsol": 41.6, "LDA": 48.5, "HSE06": 37.3}, {"member": "Cd", "r²SCAN+rVV10": 65.7, "r²SCAN": 60.0, "PBEsol": 57.7, "LDA": 65.2, "HSE06": 57.2}], "agreement": {"margin": 2.0, "all methods": {"on_each_member's_sign": {"agree": 3, "disagree": 0}, "on_each_pair's_order": {"agree": 2, "disagree": 1}}, "r²SCAN against r²SCAN+rVV10": {"on_each_member's_sign": {"agree": 3, "disagree": 0}, "on_each_pair's_order": {"agree": 3, "disagree": 0}, "mean_difference": -6.63, "mean_absolute_difference_as_percent_of_the_mean_size": 11.8, "mean_absolute_difference_in_changes_between_members_as_percent_of_their_mean_size": 18.3}, "PBEsol against r²SCAN+rVV10": {"on_each_member's_sign": {"agree": 3, "disagree": 0}, "on_each_pair's_order": {"agree": 3, "disagree": 0}, "mean_difference": -7.37, "mean_absolute_difference_as_percent_of_the_mean_size": 13.1, "mean_absolute_difference_in_changes_between_members_as_percent_of_their_mean_size": 8.0}, "LDA against r²SCAN+rVV10": {"on_each_member's_sign": {"agree": 3, "disagree": 0}, "on_each_pair's_order": {"agree": 3, "disagree": 0}, "mean_difference": 0.9, "mean_absolute_difference_as_percent_of_the_mean_size": 2.2, "mean_absolute_difference_in_changes_between_members_as_percent_of_their_mean_size": 19.4}, "HSE06 against r²SCAN+rVV10": {"on_each_member's_sign": {"agree": 3, "disagree": 0}, "on_each_pair's_order": {"agree": 2, "disagree": 1}, "mean_difference": -13.8, "mean_absolute_difference_as_percent_of_the_mean_size": 24.6, "mean_absolute_difference_in_changes_between_members_as_percent_of_their_mean_size": 77.7}}}, {"quantity": "the polarisation that reverses by the layered hexagonal structure, in μC/cm²", "methods_and_checks": ["DFT, from structures that the learned potential PET-MAD proposed. Each semilocal functional has its own relaxations, and any other method is a single point on those of r²SCAN+rVV10. A film is a bulk cell, strained from its own composition's stress-free wurtzite phase. The nearest checks against measurements follow, for r²SCAN+rVV10. The polarisation, against the remanent one of AlScN, AlBN, AlYN, AlGdN, GaScN and ZnMgO films: 7% off on 15 values (mark 10%); the changes are 37% off; 6 of 6 go the right way. This met our marks."], "members": [{"member": "Be", "r²SCAN+rVV10": 96.7, "r²SCAN": 95.9, "PBEsol": 96.8, "LDA": 99.6}, {"member": "Ca", "r²SCAN+rVV10": 75.3, "r²SCAN": 75.6, "PBEsol": 77.3, "LDA": 78.8}, {"member": "Cd", "r²SCAN+rVV10": 83.8, "r²SCAN": 83.1, "PBEsol": 84.1, "LDA": 86.7}], "agreement": {"margin": 0.3, "all methods": {"on_each_member's_sign": {"agree": 3, "disagree": 0}, "on_each_pair's_order": {"agree": 3, "disagree": 0}}, "r²SCAN against r²SCAN+rVV10": {"on_each_member's_sign": {"agree": 3, "disagree": 0}, "on_each_pair's_order": {"agree": 3, "disagree": 0}, "mean_difference": -0.4, "mean_absolute_difference_as_percent_of_the_mean_size": 0.7, "mean_absolute_difference_in_changes_between_members_as_percent_of_their_mean_size": 5.1}, "PBEsol against r²SCAN+rVV10": {"on_each_member's_sign": {"agree": 3, "disagree": 0}, "on_each_pair's_order": {"agree": 3, "disagree": 0}, "mean_difference": 0.8, "mean_absolute_difference_as_percent_of_the_mean_size": 0.9, "mean_absolute_difference_in_changes_between_members_as_percent_of_their_mean_size": 8.9}, "LDA against r²SCAN+rVV10": {"on_each_member's_sign": {"agree": 3, "disagree": 0}, "on_each_pair's_order": {"agree": 3, "disagree": 0}, "mean_difference": 3.1, "mean_absolute_difference_as_percent_of_the_mean_size": 3.6, "mean_absolute_difference_in_changes_between_members_as_percent_of_their_mean_size": 2.8}}}]}